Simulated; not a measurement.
{"material": "amorphous Ta₂Zr₂O₉ on 4H-SiC", "family": "amorphous insulators on GaN and silicon carbide", "design": {"channel": "4H-SiC", "host": "Zr", "guest": "Ta", "share": 0.5, "nitrogen": 0}, "what": "one periodic stack of amorphous Ta₂Zr₂O₉ and 4H-SiC(0001), with two interfaces", "formula": "Ta14Zr14C120H24O75Si120", "method": "Quenched from the melt with the learned potential PET-MAD, and partly relaxed in r²SCAN with the channel's inner planes held. The barriers use this stack's line-up, HSE06 edges for the channel, and dielectric-dependent PBE0 edges for the vibrating glass. The channel is two mirrored halves, whose backs are capped with hydrogen and face each other across a gap.", "check_against_measurements": {"summary": "Barriers for holes were compared with 18 photoemission values from three groups, mostly of simple oxides on GaN. A change of insulator within one group's values was 0.63 eV off, against 1.03 eV for predicting no change, but among the metal oxides alone it was hardly better than predicting no change. Barriers for electrons failed the same check (1.6 eV off, no better than no change), and oxynitrides, the interface's own dipole and the other properties are unchecked.", "properties": {"barrier for holes": {"bar": "missed, with an error in a change of 0.63 eV, where 0.5 was allowed and predicting no change gives 1.03", "least_change_taken_as_resolved": "0.65 eV"}}, "failed": {"barrier for electrons": "an error in a change of 1.63 eV, against a bar of 0.50 and 1.60 for predicting no change"}}, "known_limit": "Against 12 measured cases on GaN and SiC, ten of this method's conduction edges were within about 0.8 eV, as often high as low. MgO's was about 3 eV too low, and that of an oxide of Al and Ti 1.5 eV too high. So a change in the barrier for electrons between insulators was no better than predicting none.", "caveats": ["By our own rule, a cell is partly crystallised if its cations' strongest Bragg peak is over half a perfect crystal's. Glassy ones have 0.15 to 0.4 of it, and some lie between.", "The hybrid's gaps of these glasses can miss those of real films by about 2 eV either way. Silica's is 9.9 eV against a measured 8.9 (Afanas'ev and Stesmans, 2000), and MgO's barriers on GaN are 2.3 eV for holes and 0.1 for electrons, against a measured 1.2 and 2.8 (Supardan and colleagues, 2019)."], "quench_ps": 13.8, "partly_crystallised": false, "strongest_bragg_peak_of_the_cations": 0.306, "barriers_ev": {"electrons": 0.202, "holes": 2.216}, "r2scan_gap_at_one_k_point_ev": 2.336, "largest_force_left_ev_angstrom": 0.145, "structure_from_learned_potential": {"lattice_angstrom": [[9.228, 5.328, 0.0], [-9.228, 5.328, 0.0], [0.0, 0.0, 43.972]], "sites_fractional": [["Si", 0.9911, 0.4957, 0.6216], ["Si", 0.1683, 0.8366, 0.6223], ["Si", 0.0015, 0.0028, 0.6238], ["Si", 0.1625, 0.3366, 0.6232], ["Si", 0.3286, 0.6683, 0.622], ["Si", 0.337, 0.174, 0.6247], ["Si", 0.5011, 0.5019, 0.6233], ["Si", 0.6641, 0.8317, 0.6242], ["Si", 0.4993, 0.0002, 0.625], ["Si", 0.6616, 0.3332, 0.6231], ["Si", 0.8353, 0.6691, 0.6247], ["Si", 0.8284, 0.1641, 0.6238], ["C", 0.1612, 0.6653, 0.6083], ["C", 0.3359, 0.0051, 0.6097], ["C", 0.1675, 0.1702, 0.6101], ["C", 0.3328, 0.5019, 0.6094], ["C", 0.4988, 0.8343, 0.6092], ["C", 0.4987, 0.3364, 0.6082], ["C", 0.6679, 0.6684, 0.6097], ["C", 0.832, 0.9989, 0.6099], ["C", 0.664, 0.1662, 0.6096], ["C", 0.8284, 0.5008, 0.6087], ["C", 0.0004, 0.8359, 0.6094], ["C", 0.9946, 0.3303, 0.6083], ["Si", 0.1656, 0.6664, 0.5657], ["Si", 0.3345, 0.0015, 0.5665], ["Si", 0.167, 0.1673, 0.5666], ["Si", 0.3334, 0.5002, 0.5662], ["Si", 0.5, 0.8339, 0.5662], ["Si", 0.4996, 0.3338, 0.5659], ["Si", 0.667, 0.667, 0.5664], ["Si", 0.833, 0.9996, 0.5665], ["Si", 0.6659, 0.1663, 0.5664], ["Si", 0.8321, 0.5003, 0.566], ["Si", 0.9998, 0.8337, 0.5663], ["Si", 0.9987, 0.3322, 0.5658], ["C", 0.1667, 0.5, 0.5518], ["C", 0.3333, 0.8333, 0.5518], ["C", 0.1667, 1.0, 0.5518], ["C", 0.3333, 0.3333, 0.5518], ["C", 0.5, 0.6667, 0.5518], ["C", 0.5, 0.1667, 0.5518], ["C", 0.6667, 0.5, 0.5518], ["C", 0.8333, 0.8333, 0.5518], ["C", 0.6667, 1.0, 0.5518], ["C", 0.8333, 0.3333, 0.5518], ["C", 0.0, 0.6667, 0.5518], ["C", 0.0, 0.1667, 0.5518], ["Si", 0.1667, 0.5, 0.5087], ["Si", 0.3333, 0.8333, 0.5087], ["Si", 0.1667, 1.0, 0.5087], ["Si", 0.3333, 0.3333, 0.5087], ["Si", 0.5, 0.6667, 0.5087], ["Si", 0.5, 0.1667, 0.5087], ["Si", 0.6667, 0.5, 0.5087], ["Si", 0.8333, 0.8333, 0.5087], ["Si", 0.6667, 1.0, 0.5087], ["Si", 0.8333, 0.3333, 0.5087], ["Si", 0.0, 0.6667, 0.5087], ["Si", 0.0, 0.1667, 0.5087], ["C", 0.1667, 0.6667, 0.4944], ["C", 0.3333, 0.0, 0.4944], ["C", 0.1667, 0.1667, 0.4944], ["C", 0.3333, 0.5, 0.4944], ["C", 0.5, 0.8333, 0.4944], ["C", 0.5, 0.3333, 0.4944], ["C", 0.6667, 0.6667, 0.4944], ["C", 0.8333, 0.0, 0.4944], ["C", 0.6667, 0.1667, 0.4944], ["C", 0.8333, 0.5, 0.4944], ["C", 0.0, 0.8333, 0.4944], ["C", 0.0, 0.3333, 0.4944], ["Si", 0.1667, 0.6667, 0.4514], ["Si", 0.3333, 0.0, 0.4514], ["Si", 0.1667, 0.1667, 0.4514], ["Si", 0.3333, 0.5, 0.4514], ["Si", 0.5, 0.8333, 0.4514], ["Si", 0.5, 0.3333, 0.4514], ["Si", 0.6667, 0.6667, 0.4514], ["Si", 0.8333, 0.0, 0.4514], ["Si", 0.6667, 0.1667, 0.4514], ["Si", 0.8333, 0.5, 0.4514], ["Si", 0.0, 0.8333, 0.4514], ["Si", 0.0, 0.3333, 0.4514], ["C", 1.0, 0.5, 0.4372], ["C", 0.1667, 0.8333, 0.4372], ["C", 0.0, 0.0, 0.4372], ["C", 0.1667, 0.3333, 0.4372], ["C", 0.3333, 0.6667, 0.4372], ["C", 0.3333, 0.1667, 0.4372], ["C", 0.5, 0.5, 0.4372], ["C", 0.6667, 0.8333, 0.4372], ["C", 0.5, 1.0, 0.4372], ["C", 0.6667, 0.3333, 0.4372], ["C", 0.8333, 0.6667, 0.4372], ["C", 0.8333, 0.1667, 0.4372], ["Si", 1.0, 0.5, 0.3942], ["Si", 0.1667, 0.8333, 0.3942], ["Si", 0.0, 0.0, 0.3942], ["Si", 0.1667, 0.3333, 0.3942], ["Si", 0.3333, 0.6667, 0.3942], ["Si", 0.3333, 0.1667, 0.3942], ["Si", 0.5, 0.5, 0.3942], ["Si", 0.6667, 0.8333, 0.3942], ["Si", 0.5, 1.0, 0.3942], ["Si", 0.6667, 0.3333, 0.3942], ["Si", 0.8333, 0.6667, 0.3942], ["Si", 0.8333, 0.1667, 0.3942], ["C", 0.1667, 0.6667, 0.3798], ["C", 0.3333, 0.0, 0.3798], ["C", 0.1667, 0.1667, 0.3798], ["C", 0.3333, 0.5, 0.3798], ["C", 0.5, 0.8333, 0.3798], ["C", 0.5, 0.3333, 0.3798], ["C", 0.6667, 0.6667, 0.3798], ["C", 0.8333, 0.0, 0.3798], ["C", 0.6667, 0.1667, 0.3798], ["C", 0.8333, 0.5, 0.3798], ["C", 0.0, 0.8333, 0.3798], ["C", 0.0, 0.3333, 0.3798], ["H", 0.1667, 0.6667, 0.3555], ["H", 0.3333, 0.0, 0.3555], ["H", 0.1667, 0.1667, 0.3555], ["H", 0.3333, 0.5, 0.3555], ["H", 0.5, 0.8333, 0.3555], ["H", 0.5, 0.3333, 0.3555], ["H", 0.6667, 0.6667, 0.3555], ["H", 0.8333, 0.0, 0.3555], ["H", 0.6667, 0.1667, 0.3555], ["H", 0.8333, 0.5, 0.3555], ["H", 0.0, 0.8333, 0.3555], ["H", 0.0, 0.3333, 0.3555], ["Si", 0.0053, 0.5049, 0.0], ["Si", 0.1684, 0.8366, 0.0007], ["Si", 0.0025, 0.0017, 0.9987], ["Si", 0.1697, 0.335, 0.0004], ["Si", 0.3373, 0.6693, 0.9988], ["Si", 0.3368, 0.1676, 0.0005], ["Si", 0.5033, 0.5035, 0.0003], ["Si", 0.6661, 0.8342, 0.9983], ["Si", 0.5035, 0.0046, 0.0008], ["Si", 0.6706, 0.3365, 0.0004], ["Si", 0.8341, 0.6677, 0.0008], ["Si", 0.838, 0.1684, 0.9992], ["C", 0.1715, 0.6702, 0.014], ["C", 0.3363, 0.0028, 0.0148], ["C", 0.1694, 0.1675, 0.0141], ["C", 0.3359, 0.5022, 0.0141], ["C", 0.5018, 0.8363, 0.0137], ["C", 0.5027, 0.3356, 0.0142], ["C", 0.6678, 0.6692, 0.0143], ["C", 0.8347, 1.0, 0.0132], ["C", 0.6716, 0.1703, 0.0141], ["C", 0.8363, 0.5017, 0.0143], ["C", 0.0002, 0.8349, 0.0142], ["C", 0.0032, 0.336, 0.0139], ["Si", 0.1678, 0.6673, 0.057], ["Si", 0.3338, 0.0005, 0.0575], ["Si", 0.167, 0.1666, 0.0571], ["Si", 0.3337, 0.5005, 0.0571], ["Si", 0.5002, 0.8337, 0.0569], ["Si", 0.5003, 0.3337, 0.0573], ["Si", 0.6668, 0.6674, 0.0572], ["Si", 0.8334, 0.9996, 0.0565], ["Si", 0.6678, 0.1674, 0.0572], ["Si", 0.8338, 0.5001, 0.0573], ["Si", 0.9997, 0.8338, 0.0571], ["Si", 0.0005, 0.3337, 0.057], ["C", 0.1667, 0.5, 0.0715], ["C", 0.3333, 0.8333, 0.0715], ["C", 0.1667, 1.0, 0.0715], ["C", 0.3333, 0.3333, 0.0715], ["C", 0.5, 0.6667, 0.0715], ["C", 0.5, 0.1667, 0.0715], ["C", 0.6667, 0.5, 0.0715], ["C", 0.8333, 0.8333, 0.0715], ["C", 0.6667, 1.0, 0.0715], ["C", 0.8333, 0.3333, 0.0715], ["C", 0.0, 0.6667, 0.0715], ["C", 0.0, 0.1667, 0.0715], ["Si", 0.1667, 0.5, 0.1145], ["Si", 0.3333, 0.8333, 0.1145], ["Si", 0.1667, 1.0, 0.1145], ["Si", 0.3333, 0.3333, 0.1145], ["Si", 0.5, 0.6667, 0.1145], ["Si", 0.5, 0.1667, 0.1145], ["Si", 0.6667, 0.5, 0.1145], ["Si", 0.8333, 0.8333, 0.1145], ["Si", 0.6667, 1.0, 0.1145], ["Si", 0.8333, 0.3333, 0.1145], ["Si", 0.0, 0.6667, 0.1145], ["Si", 0.0, 0.1667, 0.1145], ["C", 0.1667, 0.6667, 0.1289], ["C", 0.3333, 0.0, 0.1289], ["C", 0.1667, 0.1667, 0.1289], ["C", 0.3333, 0.5, 0.1289], ["C", 0.5, 0.8333, 0.1289], ["C", 0.5, 0.3333, 0.1289], ["C", 0.6667, 0.6667, 0.1289], ["C", 0.8333, 0.0, 0.1289], ["C", 0.6667, 0.1667, 0.1289], ["C", 0.8333, 0.5, 0.1289], ["C", 0.0, 0.8333, 0.1289], ["C", 0.0, 0.3333, 0.1289], ["Si", 0.1667, 0.6667, 0.1718], ["Si", 0.3333, 0.0, 0.1718], ["Si", 0.1667, 0.1667, 0.1718], ["Si", 0.3333, 0.5, 0.1718], ["Si", 0.5, 0.8333, 0.1718], ["Si", 0.5, 0.3333, 0.1718], ["Si", 0.6667, 0.6667, 0.1718], ["Si", 0.8333, 0.0, 0.1718], ["Si", 0.6667, 0.1667, 0.1718], ["Si", 0.8333, 0.5, 0.1718], ["Si", 0.0, 0.8333, 0.1718], ["Si", 0.0, 0.3333, 0.1718], ["C", 1.0, 0.5, 0.186], ["C", 0.1667, 0.8333, 0.186], ["C", 0.0, 0.0, 0.186], ["C", 0.1667, 0.3333, 0.186], ["C", 0.3333, 0.6667, 0.186], ["C", 0.3333, 0.1667, 0.186], ["C", 0.5, 0.5, 0.186], ["C", 0.6667, 0.8333, 0.186], ["C", 0.5, 1.0, 0.186], ["C", 0.6667, 0.3333, 0.186], ["C", 0.8333, 0.6667, 0.186], ["C", 0.8333, 0.1667, 0.186], ["Si", 1.0, 0.5, 0.229], ["Si", 0.1667, 0.8333, 0.229], ["Si", 0.0, 0.0, 0.229], ["Si", 0.1667, 0.3333, 0.229], ["Si", 0.3333, 0.6667, 0.229], ["Si", 0.3333, 0.1667, 0.229], ["Si", 0.5, 0.5, 0.229], ["Si", 0.6667, 0.8333, 0.229], ["Si", 0.5, 1.0, 0.229], ["Si", 0.6667, 0.3333, 0.229], ["Si", 0.8333, 0.6667, 0.229], ["Si", 0.8333, 0.1667, 0.229], ["C", 0.1667, 0.6667, 0.2434], ["C", 0.3333, 0.0, 0.2434], ["C", 0.1667, 0.1667, 0.2434], ["C", 0.3333, 0.5, 0.2434], ["C", 0.5, 0.8333, 0.2434], ["C", 0.5, 0.3333, 0.2434], ["C", 0.6667, 0.6667, 0.2434], ["C", 0.8333, 0.0, 0.2434], ["C", 0.6667, 0.1667, 0.2434], ["C", 0.8333, 0.5, 0.2434], ["C", 0.0, 0.8333, 0.2434], ["C", 0.0, 0.3333, 0.2434], ["H", 0.1667, 0.6667, 0.2677], ["H", 0.3333, 0.0, 0.2677], ["H", 0.1667, 0.1667, 0.2677], ["H", 0.3333, 0.5, 0.2677], ["H", 0.5, 0.8333, 0.2677], ["H", 0.5, 0.3333, 0.2677], ["H", 0.6667, 0.6667, 0.2677], ["H", 0.8333, 0.0, 0.2677], ["H", 0.6667, 0.1667, 0.2677], ["H", 0.8333, 0.5, 0.2677], ["H", 0.0, 0.8333, 0.2677], ["H", 0.0, 0.3333, 0.2677], ["Ta", 0.6707, 0.3338, 0.8251], ["O", 0.0123, 0.012, 0.6613], ["O", 0.741, 0.9395, 0.8469], ["Zr", 0.983, 0.179, 0.9291], ["O", 0.9646, 0.9073, 0.9032], ["Ta", 0.0438, 0.0375, 0.7037], ["O", 0.8318, 0.9987, 0.786], ["O", 0.173, 0.1701, 0.9139], ["O", 0.0261, 0.0066, 0.7515], ["O", 0.5048, 0.9031, 0.7791], ["O", 0.504, 0.5018, 0.9625], ["O", 0.0396, 0.8968, 0.797], ["O", 0.0713, 0.5395, 0.8328], ["O", 0.3863, 0.4885, 0.9019], ["Zr", 0.2497, 0.3929, 0.7401], ["O", 0.6603, 0.1716, 0.9067], ["O", 0.4448, 0.4318, 0.7166], ["O", 0.3112, 0.8553, 0.7379], ["O", 0.459, 0.1672, 0.7175], ["O", 0.3067, 0.054, 0.7698], ["O", 0.4175, 0.6237, 0.7513], ["Zr", 0.2979, 0.8103, 0.6899], ["O", 0.6422, 0.3251, 0.6595], ["O", 0.1763, 0.3293, 0.9628], ["O", 0.8399, 0.986, 0.712], ["O", 0.8509, 0.17, 0.9623], ["Ta", 0.7084, 0.5303, 0.9313], ["Zr", 0.513, 0.6405, 0.6961], ["Zr", 0.5028, 0.0812, 0.755], ["O", 0.9692, 0.4724, 0.6583], ["Ta", 0.1476, 0.4441, 0.8135], ["O", 0.5085, 0.5053, 0.6609], ["Zr", 0.3341, 0.3346, 0.9347], ["O", 0.6556, 0.6497, 0.9113], ["O", 0.0523, 0.0688, 0.8397], ["Ta", 0.1378, 0.8895, 0.7577], ["O", 0.162, 0.4997, 0.7714], ["Ta", 0.4473, 0.4819, 0.8614], ["O", 0.1236, 0.7776, 0.9073], ["Ta", 0.6718, 0.0486, 0.8743], ["O", 0.0149, 0.0123, 0.9615], ["O", 0.1873, 0.8453, 0.659], ["Ta", 0.325, 0.7139, 0.769], ["O", 0.3463, 0.1705, 0.9621], ["Ta", 0.6817, 0.0037, 0.6914], ["O", 0.3561, 0.671, 0.8099], ["Zr", 0.0651, 0.5624, 0.9204], ["Zr", 0.1382, 0.9551, 0.9295], ["O", 0.5451, 0.8899, 0.9033], ["O", 0.8213, 0.6535, 0.9637], ["O", 0.7066, 0.4419, 0.7105], ["O", 0.195, 0.8264, 0.8479], ["Ta", 0.0286, 0.0944, 0.7958], ["Zr", 0.5852, 0.8222, 0.8138], ["O", 0.1461, 0.3511, 0.6598], ["Zr", 0.4997, 0.713, 0.9283], ["O", 0.0355, 0.3663, 0.9112], ["O", 0.0151, 0.5188, 0.9633], ["Ta", 0.0964, 0.4588, 0.6883], ["Zr", 0.0256, 0.7156, 0.8231], ["O", 0.6602, 0.1002, 0.724], ["O", 0.8524, 0.5238, 0.9099], ["O", 0.1163, 0.9088, 0.7116], ["O", 0.6631, 0.3379, 0.9623], ["O", 0.997, 0.2535, 0.813], ["O", 0.084, 0.6321, 0.7044], ["O", 0.3563, 0.199, 0.6616], ["O", 0.1928, 0.2645, 0.7784], ["O", 0.5264, 0.3421, 0.9168], ["O", 0.6548, 0.8266, 0.6617], ["O", 0.0361, 0.3358, 0.7207], ["O", 0.6039, 0.2338, 0.7886], ["O", 0.2777, 0.4103, 0.8401], ["O", 0.7261, 0.2246, 0.8489], ["O", 0.167, 0.8511, 0.9644], ["O", 0.8488, 0.6754, 0.6617], ["O", 0.2814, 0.6617, 0.9023], ["O", 0.6598, 0.7246, 0.7881], ["Zr", 0.3176, 0.8442, 0.8832], ["O", 0.507, 0.8291, 0.7059], ["O", 0.8516, 0.0701, 0.8926], ["Zr", 0.8739, 0.6264, 0.7043], ["O", 0.9178, 0.7229, 0.7479], ["O", 0.501, 0.9868, 0.663], ["O", 0.8221, 0.5092, 0.8165], ["Ta", 0.9089, 0.9311, 0.8649], ["Zr", 0.7984, 0.822, 0.7546], ["O", 0.8071, 0.1425, 0.6612], ["O", 0.8865, 0.7645, 0.8478], ["O", 0.5027, 0.9416, 0.8498], ["Ta", 0.5115, 0.3211, 0.6917], ["O", 0.5445, 0.6645, 0.8487], ["O", 0.539, 0.3759, 0.8469], ["O", 0.2845, 0.5513, 0.7059], ["O", 0.3574, 0.0322, 0.9103], ["O", 0.5112, 0.0303, 0.9637], ["Ta", 0.5269, 0.1657, 0.9337], ["O", 0.1915, 0.2152, 0.7117], ["O", 0.6468, 0.8209, 0.9614], ["O", 0.7042, 0.7028, 0.7165], ["O", 0.1464, 0.738, 0.7823], ["O", 0.3483, 0.6668, 0.9617], ["O", 0.316, 0.672, 0.6592]]}, "structure_after_r2scan": {"lattice_angstrom": [[9.228, 5.328, 0.0], [-9.228, 5.328, 0.0], [0.0, 0.0, 43.972]], "sites_fractional": [["Si", 0.9912, 0.4946, 0.622], ["Si", 0.1675, 0.8343, 0.6219], ["Si", 0.0017, 0.0006, 0.6235], ["Si", 0.1619, 0.3344, 0.6229], ["Si", 0.3274, 0.6664, 0.6222], ["Si", 0.3364, 0.1716, 0.6245], ["Si", 0.5009, 0.4999, 0.6233], ["Si", 0.6645, 0.8297, 0.6239], ["Si", 0.4991, 0.9984, 0.6247], ["Si", 0.6614, 0.331, 0.6227], ["Si", 0.8349, 0.6669, 0.6244], ["Si", 0.8281, 0.1623, 0.6235], ["C", 0.1607, 0.6635, 0.6082], ["C", 0.3353, 0.0032, 0.6096], ["C", 0.1672, 0.1685, 0.61], ["C", 0.3325, 0.5005, 0.6097], ["C", 0.4984, 0.8322, 0.6094], ["C", 0.4984, 0.3345, 0.6082], ["C", 0.6675, 0.6665, 0.6096], ["C", 0.8323, 0.9975, 0.6099], ["C", 0.664, 0.1645, 0.6095], ["C", 0.8286, 0.4988, 0.6089], ["C", 0.9998, 0.8339, 0.6093], ["C", 0.9941, 0.3292, 0.6085], ["Si", 0.1653, 0.6658, 0.5657], ["Si", 0.3345, 0.0013, 0.5664], ["Si", 0.1671, 0.1671, 0.5665], ["Si", 0.3334, 0.5, 0.5663], ["Si", 0.4998, 0.8333, 0.5663], ["Si", 0.4995, 0.3335, 0.5658], ["Si", 0.667, 0.6666, 0.5664], ["Si", 0.8332, 0.9994, 0.5664], ["Si", 0.6659, 0.166, 0.5663], ["Si", 0.8322, 0.4999, 0.566], ["Si", 0.9996, 0.8332, 0.5662], ["Si", 0.9984, 0.332, 0.5658], ["C", 0.1667, 0.5, 0.5518], ["C", 0.3333, 0.8333, 0.5518], ["C", 0.1667, 1.0, 0.5518], ["C", 0.3333, 0.3333, 0.5518], ["C", 0.5, 0.6667, 0.5518], ["C", 0.5, 0.1667, 0.5518], ["C", 0.6667, 0.5, 0.5518], ["C", 0.8333, 0.8333, 0.5518], ["C", 0.6667, 1.0, 0.5518], ["C", 0.8333, 0.3333, 0.5518], ["C", 0.0, 0.6667, 0.5518], ["C", 0.0, 0.1667, 0.5518], ["Si", 0.1667, 0.5, 0.5087], ["Si", 0.3333, 0.8333, 0.5087], ["Si", 0.1667, 1.0, 0.5087], ["Si", 0.3333, 0.3333, 0.5087], ["Si", 0.5, 0.6667, 0.5087], ["Si", 0.5, 0.1667, 0.5087], ["Si", 0.6667, 0.5, 0.5087], ["Si", 0.8333, 0.8333, 0.5087], ["Si", 0.6667, 1.0, 0.5087], ["Si", 0.8333, 0.3333, 0.5087], ["Si", 0.0, 0.6667, 0.5087], ["Si", 0.0, 0.1667, 0.5087], ["C", 0.1667, 0.6667, 0.4944], ["C", 0.3333, 0.0, 0.4944], ["C", 0.1667, 0.1667, 0.4944], ["C", 0.3333, 0.5, 0.4944], ["C", 0.5, 0.8333, 0.4944], ["C", 0.5, 0.3333, 0.4944], ["C", 0.6667, 0.6667, 0.4944], ["C", 0.8333, 0.0, 0.4944], ["C", 0.6667, 0.1667, 0.4944], ["C", 0.8333, 0.5, 0.4944], ["C", 0.0, 0.8333, 0.4944], ["C", 0.0, 0.3333, 0.4944], ["Si", 0.1667, 0.6667, 0.4514], ["Si", 0.3333, 0.0, 0.4514], ["Si", 0.1667, 0.1667, 0.4514], ["Si", 0.3333, 0.5, 0.4514], ["Si", 0.5, 0.8333, 0.4514], ["Si", 0.5, 0.3333, 0.4514], ["Si", 0.6667, 0.6667, 0.4514], ["Si", 0.8333, 0.0, 0.4514], ["Si", 0.6667, 0.1667, 0.4514], ["Si", 0.8333, 0.5, 0.4514], ["Si", 0.0, 0.8333, 0.4514], ["Si", 0.0, 0.3333, 0.4514], ["C", 1.0, 0.5, 0.4372], ["C", 0.1667, 0.8333, 0.4372], ["C", 0.0, 0.0, 0.4372], ["C", 0.1667, 0.3333, 0.4372], ["C", 0.3333, 0.6667, 0.4372], ["C", 0.3333, 0.1667, 0.4372], ["C", 0.5, 0.5, 0.4372], ["C", 0.6667, 0.8333, 0.4372], ["C", 0.5, 1.0, 0.4372], ["C", 0.6667, 0.3333, 0.4372], ["C", 0.8333, 0.6667, 0.4372], ["C", 0.8333, 0.1667, 0.4372], ["Si", 1.0, 0.5, 0.3942], ["Si", 0.1667, 0.8333, 0.3942], ["Si", 0.0, 0.0, 0.3942], ["Si", 0.1667, 0.3333, 0.3942], ["Si", 0.3333, 0.6667, 0.3942], ["Si", 0.3333, 0.1667, 0.3942], ["Si", 0.5, 0.5, 0.3942], ["Si", 0.6667, 0.8333, 0.3942], ["Si", 0.5, 1.0, 0.3942], ["Si", 0.6667, 0.3333, 0.3942], ["Si", 0.8333, 0.6667, 0.3942], ["Si", 0.8333, 0.1667, 0.3942], ["C", 0.1667, 0.6667, 0.3798], ["C", 0.3333, 0.0, 0.3798], ["C", 0.1667, 0.1667, 0.3798], ["C", 0.3333, 0.5, 0.3798], ["C", 0.5, 0.8333, 0.3798], ["C", 0.5, 0.3333, 0.3798], ["C", 0.6667, 0.6667, 0.3798], ["C", 0.8333, 0.0, 0.3798], ["C", 0.6667, 0.1667, 0.3798], ["C", 0.8333, 0.5, 0.3798], ["C", 0.0, 0.8333, 0.3798], ["C", 0.0, 0.3333, 0.3798], ["H", 0.1667, 0.6667, 0.3555], ["H", 0.3333, 0.0, 0.3555], ["H", 0.1667, 0.1667, 0.3555], ["H", 0.3333, 0.5, 0.3555], ["H", 0.5, 0.8333, 0.3555], ["H", 0.5, 0.3333, 0.3555], ["H", 0.6667, 0.6667, 0.3555], ["H", 0.8333, 0.0, 0.3555], ["H", 0.6667, 0.1667, 0.3555], ["H", 0.8333, 0.5, 0.3555], ["H", 0.0, 0.8333, 0.3555], ["H", 0.0, 0.3333, 0.3555], ["Si", 0.004, 0.5025, 0.0001], ["Si", 0.1667, 0.8339, 0.0007], ["Si", 0.0009, 0.9992, 0.9987], ["Si", 0.1679, 0.3324, 0.0006], ["Si", 0.3351, 0.6672, 0.9992], ["Si", 0.3353, 0.1649, 0.0006], ["Si", 0.5017, 0.5013, 0.0002], ["Si", 0.6645, 0.8311, 0.9982], ["Si", 0.5019, 0.0018, 0.0011], ["Si", 0.6688, 0.334, 0.0004], ["Si", 0.8321, 0.6651, 0.0004], ["Si", 0.8363, 0.1663, 0.9994], ["C", 0.1697, 0.6683, 0.0142], ["C", 0.3347, 0.0001, 0.0148], ["C", 0.1681, 0.1653, 0.0141], ["C", 0.3345, 0.5002, 0.0139], ["C", 0.5008, 0.8343, 0.0137], ["C", 0.5014, 0.3337, 0.014], ["C", 0.6667, 0.6669, 0.0141], ["C", 0.8331, 0.9978, 0.013], ["C", 0.6701, 0.1683, 0.014], ["C", 0.8349, 0.4997, 0.0141], ["C", 0.9985, 0.8324, 0.014], ["C", 0.0019, 0.334, 0.014], ["Si", 0.1675, 0.667, 0.0571], ["Si", 0.3334, 0.9999, 0.0575], ["Si", 0.1667, 0.1661, 0.0571], ["Si", 0.3335, 0.5001, 0.0571], ["Si", 0.5001, 0.8334, 0.0569], ["Si", 0.5001, 0.3334, 0.0572], ["Si", 0.6666, 0.667, 0.0571], ["Si", 0.833, 0.999, 0.0565], ["Si", 0.6676, 0.1671, 0.0572], ["Si", 0.8335, 0.4998, 0.0572], ["Si", 0.9991, 0.8332, 0.057], ["Si", 0.0003, 0.3334, 0.057], ["C", 0.1667, 0.5, 0.0715], ["C", 0.3333, 0.8333, 0.0715], ["C", 0.1667, 1.0, 0.0715], ["C", 0.3333, 0.3333, 0.0715], ["C", 0.5, 0.6667, 0.0715], ["C", 0.5, 0.1667, 0.0715], ["C", 0.6667, 0.5, 0.0715], ["C", 0.8333, 0.8333, 0.0715], ["C", 0.6667, 1.0, 0.0715], ["C", 0.8333, 0.3333, 0.0715], ["C", 0.0, 0.6667, 0.0715], ["C", 0.0, 0.1667, 0.0715], ["Si", 0.1667, 0.5, 0.1145], ["Si", 0.3333, 0.8333, 0.1145], ["Si", 0.1667, 1.0, 0.1145], ["Si", 0.3333, 0.3333, 0.1145], ["Si", 0.5, 0.6667, 0.1145], ["Si", 0.5, 0.1667, 0.1145], ["Si", 0.6667, 0.5, 0.1145], ["Si", 0.8333, 0.8333, 0.1145], ["Si", 0.6667, 1.0, 0.1145], ["Si", 0.8333, 0.3333, 0.1145], ["Si", 0.0, 0.6667, 0.1145], ["Si", 0.0, 0.1667, 0.1145], ["C", 0.1667, 0.6667, 0.1289], ["C", 0.3333, 0.0, 0.1289], ["C", 0.1667, 0.1667, 0.1289], ["C", 0.3333, 0.5, 0.1289], ["C", 0.5, 0.8333, 0.1289], ["C", 0.5, 0.3333, 0.1289], ["C", 0.6667, 0.6667, 0.1289], ["C", 0.8333, 0.0, 0.1289], ["C", 0.6667, 0.1667, 0.1289], ["C", 0.8333, 0.5, 0.1289], ["C", 0.0, 0.8333, 0.1289], ["C", 0.0, 0.3333, 0.1289], ["Si", 0.1667, 0.6667, 0.1718], ["Si", 0.3333, 0.0, 0.1718], ["Si", 0.1667, 0.1667, 0.1718], ["Si", 0.3333, 0.5, 0.1718], ["Si", 0.5, 0.8333, 0.1718], ["Si", 0.5, 0.3333, 0.1718], ["Si", 0.6667, 0.6667, 0.1718], ["Si", 0.8333, 0.0, 0.1718], ["Si", 0.6667, 0.1667, 0.1718], ["Si", 0.8333, 0.5, 0.1718], ["Si", 0.0, 0.8333, 0.1718], ["Si", 0.0, 0.3333, 0.1718], ["C", 1.0, 0.5, 0.186], ["C", 0.1667, 0.8333, 0.186], ["C", 0.0, 0.0, 0.186], ["C", 0.1667, 0.3333, 0.186], ["C", 0.3333, 0.6667, 0.186], ["C", 0.3333, 0.1667, 0.186], ["C", 0.5, 0.5, 0.186], ["C", 0.6667, 0.8333, 0.186], ["C", 0.5, 1.0, 0.186], ["C", 0.6667, 0.3333, 0.186], ["C", 0.8333, 0.6667, 0.186], ["C", 0.8333, 0.1667, 0.186], ["Si", 1.0, 0.5, 0.229], ["Si", 0.1667, 0.8333, 0.229], ["Si", 0.0, 0.0, 0.229], ["Si", 0.1667, 0.3333, 0.229], ["Si", 0.3333, 0.6667, 0.229], ["Si", 0.3333, 0.1667, 0.229], ["Si", 0.5, 0.5, 0.229], ["Si", 0.6667, 0.8333, 0.229], ["Si", 0.5, 1.0, 0.229], ["Si", 0.6667, 0.3333, 0.229], ["Si", 0.8333, 0.6667, 0.229], ["Si", 0.8333, 0.1667, 0.229], ["C", 0.1667, 0.6667, 0.2434], ["C", 0.3333, 0.0, 0.2434], ["C", 0.1667, 0.1667, 0.2434], ["C", 0.3333, 0.5, 0.2434], ["C", 0.5, 0.8333, 0.2434], ["C", 0.5, 0.3333, 0.2434], ["C", 0.6667, 0.6667, 0.2434], ["C", 0.8333, 0.0, 0.2434], ["C", 0.6667, 0.1667, 0.2434], ["C", 0.8333, 0.5, 0.2434], ["C", 0.0, 0.8333, 0.2434], ["C", 0.0, 0.3333, 0.2434], ["H", 0.1667, 0.6667, 0.2677], ["H", 0.3333, 0.0, 0.2677], ["H", 0.1667, 0.1667, 0.2677], ["H", 0.3333, 0.5, 0.2677], ["H", 0.5, 0.8333, 0.2677], ["H", 0.5, 0.3333, 0.2677], ["H", 0.6667, 0.6667, 0.2677], ["H", 0.8333, 0.0, 0.2677], ["H", 0.6667, 0.1667, 0.2677], ["H", 0.8333, 0.5, 0.2677], ["H", 0.0, 0.8333, 0.2677], ["H", 0.0, 0.3333, 0.2677], ["Ta", 0.6831, 0.329, 0.8255], ["O", 0.015, 0.0066, 0.661], ["O", 0.7508, 0.941, 0.8465], ["Zr", 0.9802, 0.1722, 0.93], ["O", 0.9623, 0.8916, 0.9029], ["Ta", 0.0525, 0.0311, 0.7032], ["O", 0.8549, 0.0062, 0.7847], ["O", 0.1693, 0.1613, 0.9144], ["O", 0.0356, 0.9956, 0.7501], ["O", 0.5069, 0.8973, 0.7803], ["O", 0.5018, 0.4989, 0.9621], ["O", 0.0446, 0.8853, 0.796], ["O", 0.089, 0.5358, 0.836], ["O", 0.3806, 0.4839, 0.9039], ["Zr", 0.2543, 0.3871, 0.7401], ["O", 0.6599, 0.1634, 0.9076], ["O", 0.4509, 0.4246, 0.7171], ["O", 0.3192, 0.8479, 0.7382], ["O", 0.4624, 0.1601, 0.7176], ["O", 0.3106, 0.0437, 0.7702], ["O", 0.4239, 0.6224, 0.7502], ["Zr", 0.3049, 0.8195, 0.689], ["O", 0.6421, 0.3201, 0.6593], ["O", 0.1732, 0.3242, 0.963], ["O", 0.8473, 0.9825, 0.7118], ["O", 0.8477, 0.167, 0.9625], ["Ta", 0.7066, 0.5193, 0.9313], ["Zr", 0.5192, 0.6363, 0.6962], ["Zr", 0.5084, 0.077, 0.7555], ["O", 0.9729, 0.4754, 0.6591], ["Ta", 0.174, 0.4469, 0.8176], ["O", 0.51, 0.5011, 0.661], ["Zr", 0.3295, 0.3276, 0.9351], ["O", 0.6469, 0.6241, 0.9067], ["O", 0.0602, 0.052, 0.8407], ["Ta", 0.1459, 0.8792, 0.7565], ["O", 0.1781, 0.4912, 0.7744], ["Ta", 0.4799, 0.4917, 0.8661], ["O", 0.1258, 0.7708, 0.9068], ["Ta", 0.6764, 0.0409, 0.8753], ["O", 0.0112, 0.0072, 0.9613], ["O", 0.1845, 0.8405, 0.6585], ["Ta", 0.3312, 0.7075, 0.7693], ["O", 0.3452, 0.1653, 0.9621], ["Ta", 0.6877, 0.9977, 0.6912], ["O", 0.3675, 0.6647, 0.8107], ["Zr", 0.0673, 0.5569, 0.9207], ["Zr", 0.1356, 0.9479, 0.9294], ["O", 0.5458, 0.8813, 0.904], ["O", 0.8163, 0.6489, 0.963], ["O", 0.7104, 0.4352, 0.71], ["O", 0.2022, 0.8224, 0.8474], ["Ta", 0.046, 0.0884, 0.7961], ["Zr", 0.5878, 0.8181, 0.8151], ["O", 0.1446, 0.3463, 0.6595], ["Zr", 0.4913, 0.7022, 0.9293], ["O", 0.0361, 0.3602, 0.9116], ["O", 0.0136, 0.514, 0.9634], ["Ta", 0.1047, 0.4595, 0.6883], ["Zr", 0.0326, 0.7071, 0.8228], ["O", 0.6621, 0.0911, 0.7242], ["O", 0.8507, 0.5127, 0.9105], ["O", 0.1416, 0.914, 0.7109], ["O", 0.6603, 0.3341, 0.9621], ["O", 0.0316, 0.2527, 0.8156], ["O", 0.095, 0.632, 0.7052], ["O", 0.3559, 0.1936, 0.6617], ["O", 0.2058, 0.2485, 0.7762], ["O", 0.5219, 0.3338, 0.9163], ["O", 0.6585, 0.8243, 0.6616], ["O", 0.0435, 0.3398, 0.7213], ["O", 0.607, 0.2263, 0.7895], ["O", 0.3105, 0.4178, 0.8432], ["O", 0.7307, 0.2152, 0.85], ["O", 0.1642, 0.845, 0.9642], ["O", 0.848, 0.6711, 0.6615], ["O", 0.2831, 0.6565, 0.9026], ["O", 0.67, 0.7316, 0.7882], ["Zr", 0.3204, 0.839, 0.8833], ["O", 0.5106, 0.8237, 0.7051], ["O", 0.8525, 0.0584, 0.8937], ["Zr", 0.8803, 0.615, 0.7027], ["O", 0.9279, 0.7184, 0.7456], ["O", 0.5, 0.9837, 0.6628], ["O", 0.8404, 0.4985, 0.8156], ["Ta", 0.9102, 0.918, 0.8644], ["Zr", 0.8089, 0.8195, 0.7543], ["O", 0.8072, 0.1388, 0.6612], ["O", 0.8895, 0.7525, 0.8468], ["O", 0.5081, 0.9333, 0.8503], ["Ta", 0.5118, 0.3134, 0.6914], ["O", 0.5609, 0.6693, 0.8505], ["O", 0.5633, 0.3832, 0.8481], ["O", 0.2932, 0.5373, 0.7046], ["O", 0.3561, 0.0265, 0.9102], ["O", 0.5088, 0.0238, 0.9637], ["Ta", 0.5239, 0.1576, 0.9338], ["O", 0.1917, 0.2123, 0.7105], ["O", 0.644, 0.8127, 0.9612], ["O", 0.7071, 0.6977, 0.7173], ["O", 0.1507, 0.7256, 0.7818], ["O", 0.3431, 0.6643, 0.9619], ["O", 0.3109, 0.6694, 0.6596]]}, "definitions": "The barrier for holes is the channel's valence edge less the insulator's, and that for electrons is the insulator's conduction edge less the channel's. By our own rule, the glass's valence edge passes over one filled level for every 20 anions, which in oxides usually puts it 0.2 to 0.7 eV under the highest, and with nitrogen can put it further. Its conduction edge passes over up to as many empty levels that are spread over fewer than ten atoms.", "run_times": ["r²SCAN and HSE06 on the channel's crystal (8 atoms): 8 s on 16 vCPUs (Intel Xeon).", "melt, quench and vibrations of the glass with PET-MAD, 6 runs (104 atoms): 978 to 2,252 s each on 4 vCPUs (AMD EPYC, Intel Xeon).", "r²SCAN relaxation of the glass in the DFT code, 6 runs (104 atoms): 138 to 628 s each on 16 vCPUs (AMD EPYC, Intel Xeon).", "levels of the glass in the DFT code, once with HSE06 and twice with dielectric-dependent PBE0, 6 runs (104 atoms): 210 to 450 s each on 16 vCPUs (AMD EPYC).", "melt and quench of the insulator on the channel with PET-MAD, 10 runs (271 atoms): 586 to 1,545 s each on 16 vCPUs (AMD EPYC, Intel Xeon).", "r²SCAN relaxation of the stack in the DFT code, 10 runs (367 atoms): 159 to 639 s each on 16 vCPUs (AMD EPYC, Intel Xeon)."]}